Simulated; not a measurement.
{"formula": "KCuF3", "space_group": "I4/mcm", "property": "the optical frequencies, with the atoms that move in each", "method": {"name": "lattice dynamics at Γ, starting from the crystal as relaxed in optB86b-vdW", "program": "VASP 6.6.1", "run_in": "optB86b-vdW", "as_run": ["VASP calculated the vibrations at Γ from displacements in optB86b-vdW, for the relaxed crystal, in its magnetic order and averaged over that order's domains."], "in_general": "The harmonic frequencies at the zone centre of the primitive cell are calculated in the ground state's own method and magnetic order, for a metal or an insulator. They leave out the longitudinal shift, anharmonicity and the rest of the zone, so they can't show that a crystal is stable. Against 15 or more crystals' measurements, r²SCAN's and HSE06's highest frequency was typically 2 or 3% off, more if soft. Our DFT code gives the force constants, or VASP the forces on displaced atoms, from which our own scripts take them. The scripts impose the crystal's symmetry and the acoustic sum rule, and find the modes."}, "notes": ["VASP calculated the vibrations at Γ from displacements in optB86b-vdW, for the relaxed crystal, in its magnetic order and averaged over that order's domains."], "structure": {"cell": {"a": 5.815, "c": 7.894}, "sites": [["K", "4a", 0, 0, 0.25], ["Cu", "4d", 0, 0.5, 0], ["F", "4b", 0, 0.5, 0.25], ["F", "8h", 0.2341, 0.7341, 0]], "relaxed_in": "optB86b-vdW", "starting_structure": "a measured one from the Crystallography Open Database"}, "values": {"lowest_optical_vibration_at_Γ_in_cm⁻¹": 63, "highest_vibration_at_Γ_without_the_longitudinal_shift_in_cm⁻¹": 466}, "notes_on_the_results": {"notes": ["Optical vibrations at Γ in cm⁻¹, each with the element that has the largest share of its kinetic energy: 63 (×2, 99% F), 77 (100% F), 128 (×2, 99% K), 129 (×2, 74% K), 130 (75% K), 135 (100% K), 171 (×2, 84% F), 178 (94% F), 199 (×2, 66% Cu), 219 (100% F), 231 (72% F), 232 (×2, 61% F), 239 (×2, 100% F), 252 (100% F), 268 (100% F), 274 (94% Cu), 442 (100% F), 456 (×2, 73% F), 466 (83% F). In a polar crystal these are the transverse frequencies.", "Each element's frequency in cm⁻¹, if one of its atoms moved in every primitive cell, all in step, with the other atoms held, as a root mean square over sites and directions: K 122, Cu 239 and F 259. The root mean square of all the frequencies at Γ, with the three acoustic ones as zero, is 234 cm⁻¹."]}, "run_times": {"this_calculation": ["VASP, optB86b-vdW forces in one displaced cell for Γ phonons, 24 runs (20 atoms, 150 k-points, spin-polarised): 8.0 to 23 min each on 16 vCPUs, summing to 5.2 h."]}}